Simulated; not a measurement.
{"formula": "Ba2SrSb2", "space_group": "P4/mbm", "property": "band gap", "method": {"name": "HSE06, without phonons or spin–orbit coupling, but for the values that name the coupling", "program": "dft", "known_error": "In our tests HSE06 closed several narrow gaps, of up to 0.3 eV, and an optical one of 0.75 eV. A zero can also be false where the real crystal has a lower symmetry."}, "notes": ["The change that spin–orbit coupling makes to the gap is from HSE06 made self-consistent with it.", "A gap that the coupling opens usually lies between inverted bands."], "caution": "The crystal's structure or ground state is in some doubt; see the notes after the results.", "structure": {"cell": {"a": 9.257, "c": 4.649}, "sites": [["Ba", "4g", 0.1319, 0.6319, 0], ["Sr", "2b", 0, 0, 0.5], ["Sb", "4h", 0.3282, 0.8282, 0.5]], "relaxed_in": "r²SCAN+rVV10", "starting_structure": "a calculated one from the Alexandria database"}, "values": {"band_gap_eV": 0.0, "band_gap_with_spin_orbit_eV": 0.07}, "ground_state": {"method": "r²SCAN+rVV10", "program": "dft", "energy_above_hull_meV_per_atom": 98, "band_gap_eV": 0.0, "band_gap_with_spin_orbit_eV": 0.0, "magnetic_order": "none"}, "notes_on_the_results": {"notes": ["The bands touch, cross or nearly do, so any gap is under 0.05 eV.", "The band edges aren't followed once the gap has closed, so how far the bands overlap or have crossed is unknown.", "The remaining notes are on the crystal's structure and ground state.", "Another structure of this formula, one from Alexandria in space group P2_1/c, lies 48 meV per atom below the crystal.", "The ground state's bands, in r²SCAN+rVV10, touch or overlap only slightly, and that functional can close a real gap."]}, "run_times": {"this_property": ["HSE06 single point with band energies, 3 runs (10 atoms, 32 k-points): from 16 s (bands at 7 k-points) to 19 s (bands at 6 k-points) on 16 vCPUs (AMD EPYC), summing to 54 s.", "HSE06+SOC single point with band energies, 3 runs (10 atoms, 32 k-points): from 3.4 min (bands at 4 k-points) to 4.5 min (bands at 6 k-points) on 32 vCPUs (Intel Xeon), summing to 12 min.", "Together these used 6.7 vCPU-hours."]}}